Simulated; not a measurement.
{"formula": "NaGaTe2", "space_group": "I4/mcm", "property": "spin–orbit splittings at the band edges", "method": {"name": "r²SCAN with spin–orbit coupling", "program": "dft", "known_error": "In our tests on 11 semiconductors with no atom heavier than tellurium, r²SCAN's split-off energies were typically 5% under the measured ones (in Carrier and Wei, arXiv:cond-mat/0403409), while its gaps are usually too narrow, and its spin splittings have had only one test against measurement (Sakano et al., arXiv:1205.3005)."}, "notes": ["The bands, and so the gap, were made self-consistent with spin–orbit coupling, with no atom moved.", "The crystal has an inversion, which with time reversal keeps every level twofold, so no band's spins are split.", "Coordinates of k are in the reciprocal axes of the conventional cell."], "caution": "The crystal's structure or ground state is in some doubt; see the notes after the results.", "structure": {"cell": {"a": 8.152, "c": 6.812}, "sites": [["Na", "4a", 0, 0, 0.25], ["Ga", "4b", 0, 0.5, 0.25], ["Te", "8h", 0.1756, 0.6756, 0]], "relaxed_in": "r²SCAN+rVV10", "starting_structure": "a calculated one from the Alexandria database"}, "values": {"r²SCAN_gap_without_the_coupling_eV": 0.49, "r²SCAN_gap_with_the_coupling_eV": 0.41, "valence_top_at": "near k = (0.23, 0.23, 0)", "conduction_bottom_at": "zone-boundary point k = (1, 0, 0)", "valence_spin_splitting_meV": 0, "valence_spin_splitting_coefficient_α_eV_Å": 0, "conduction_spin_splitting_meV": 0, "conduction_spin_splitting_coefficient_α_eV_Å": 0}, "ground_state": {"method": "r²SCAN+rVV10", "program": "dft", "energy_above_hull_meV_per_atom": 0, "magnetic_order": "none"}, "notes_on_the_results": {"notes": ["Without the coupling, neither edge is a threefold level that lies clear of the other bands, so no split-off energy is given.", "The remaining notes are on the crystal's structure and ground state.", "The crystal's relaxation began in space group C2/c with 8 atoms in the primitive cell, and ended within 0.03 Å of the higher symmetry of space group I4/mcm.", "An estimate puts this formula's other structure higher. It rests on a stored DFT result in the DFT code's r²SCAN, shifted by a fit to the scale of the DFT code's r²SCAN+rVV10. Only the shift depends on a structure that a learned potential relaxed.", "In r²SCAN+rVV10, a gap as narrow as this crystal's is often half the real one, or less."]}, "run_times": {"this_property": ["r²SCAN single point, 2 runs (8 atoms): 10 s (192 k-points) and 11 s (45 k-points) on 4 vCPUs (Intel Xeon).", "r²SCAN single point with band energies (8 atoms, 96 k-points, bands at 172 k-points): 10 s on 16 vCPUs (Intel Xeon).", "r²SCAN single point with band energies (8 atoms, 96 k-points, bands at 34 k-points): 9 s on 4 vCPUs (Intel Xeon).", "r²SCAN+SOC single point with band energies (8 atoms, 4×4×4 k-mesh, with a search for the band edges over many further k-points): 24 s on 16 vCPUs (Intel Xeon).", "Together these used 11 vCPU-minutes."]}}